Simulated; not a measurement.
{"formula": "C20H18N8NiS4", "space_group": "P-1", "property": "Bader charges", "method": {"name": "r²SCAN+rVV10, with Bader's analysis of the density", "program": "our DFT code", "known_error": "In our tests on over 100 crystals, our DFT code's and VASP's mean charges of an element differed by 0.01 e in the median, and by about 0.3 e at most, in perchlorates, where our DFT code's match a calculation with all the electrons."}, "notes": ["Sites are numbered by element in the order of the structure's list, and are given only where an element's atoms differ by 0.05 e or more.", "A Bader charge is not an oxidation state: in a salt it's usually smaller, and in an alloy it also counts how the atoms share the space.", "Our own script averages the atoms' charges, and gives any maximum of the density on a bond between two like atoms of a non-metal or metalloid to those atoms."], "caution": "The crystal's structure or ground state is in some doubt; see the notes after the results.", "values": {"mean_charges_e": {"Ni": 0.54, "C": 0.27, "N": -1.08, "H": 0.18, "S": -0.14}, "charges_of_unlike_sites_e": {"C1": -0.02, "C2": 0.93, "C3": -0.02, "C4": 0.93, "C5": 0.01, "C6": 0.41, "C7": -0.02, "C8": 0.02, "C9": 0.03, "C10": 0.42, "N1": -1.32, "N2": -1.31, "N3": -0.99, "N4": -0.72, "H1": 0.12, "H2": 0.16, "H3": 0.04, "H4": 0.46, "H5": 0.04, "H6": 0.14, "H7": 0.13, "H8": 0.48, "H9": 0.06}, "mean_basin_volumes_Å3": {"Ni": 13.3, "C": 10.2, "N": 17.6, "H": 5.6, "S": 26.7}}, "structure": {"cell": {"a": 7.307, "b": 9.104, "c": 9.481, "alpha": 92.6, "beta": 106.2, "gamma": 108.43}, "sites": [["Ni", "1a", 0, 0, 0], ["C", "2i", 0.0907, 0.1457, 0.3211], ["C", "2i", 0.1165, 0.2568, 0.4392], ["C", "2i", 0.1557, 0.0195, 0.339], ["C", "2i", 0.2509, 0.9873, 0.4785], ["C", "2i", 0.2617, 0.5106, 0.0191], ["C", "2i", 0.2686, 0.5252, 0.8769], ["C", "2i", 0.3614, 0.6182, 0.2886], ["C", "2i", 0.3728, 0.6346, 0.135], ["C", "2i", 0.4929, 0.7719, 0.0999], ["C", "2i", 0.4978, 0.7825, 0.9564], ["N", "2i", 0.1334, 0.3529, 0.5315], ["N", "2i", 0.3301, 0.9564, 0.5916], ["N", "2i", 0.3855, 0.6606, 0.8478], ["N", "2i", 0.3994, 0.6742, 0.7055], ["H", "2i", 0.1671, 0.4003, 0.0394], ["H", "2i", 0.1843, 0.4329, 0.7834], ["H", "2i", 0.2032, 0.578, 0.2874], ["H", "2i", 0.2878, 0.5812, 0.6342], ["H", "2i", 0.4424, 0.7287, 0.3628], ["H", "2i", 0.4097, 0.1148, 0.0768], ["H", "2i", 0.416, 0.1273, 0.8158], ["H", "2i", 0.3834, 0.7779, 0.6772], ["H", "2i", 0.4249, 0.5297, 0.3327], ["S", "2i", 0.0326, 0.8278, 0.8552], ["S", "2i", 0.1208, 0.8922, 0.1844]], "relaxed_in": "r²SCAN+rVV10", "starting_structure": "a measured one from the Crystallography Open Database"}, "ground_state": {"method": "r²SCAN+rVV10", "program": "our DFT code", "energy_above_hull_meV_per_atom": 283, "magnetic_order": "none"}, "notes_on_the_results": {"notes": ["The remaining notes are on the crystal's structure and ground state.", "Its volume ends 7% smaller than in the measured structure from which it began. The calculation leaves out thermal and zero-point expansion.", "In our tests on crystals of molecules, so narrow a gap in r²SCAN+rVV10 was typically 40 to 50% narrower than HSE06's."]}, "run_times": {"this_property": ["Our DFT code, r²SCAN+rVV10 single point with Bader charges (51 atoms, 80 k-points): 38 s on 16 vCPUs (AMD EPYC)."]}}